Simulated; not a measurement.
{"subject": "Diffusion of Ag in place of Al, with one Al vacancy, along the (211) twin boundary of CuAl2 (θ phase)", "series": ["Vacancies, alone or with a guest, diffusing along the (211) twin boundary of CuAl2 (θ phase), in which the moving element changes", "Diffusion of Ag in place of Al, with one Al vacancy, along grain boundaries of CuAl2 (θ phase), in which the boundary changes"], "method": "Plane-wave PAW r²SCAN, at a cutoff of 450 eV, with no spin–orbit coupling, zero-point energy, tunnelling or entropy. The periodic cell has 144 sites and one defect, 8.4 Å from its images. Its size is fixed, as are the atoms at its second boundary, 14.1 Å away. The perfect crystal's cell has 96 sites, and meshes that are about as dense. A learned potential proposed the defect's forms and the hops between them, some of several atoms at once, within about 4.5 Å of the boundary. An optimiser of ours then relaxed on r²SCAN's forces the forms that might be lowest, and the forms and saddles of the lowest routes, aiming at 0.03 eV/Å, on 5 k-points and with a Gaussian smearing of 0.25 eV. Those runs had no spin. It passed by those of the host's hops that the potential, corrected by the case's DFT results, put about 0.3 eV or more under their route's top. Hops in which atoms pass from site to site in a ring round the cell, or that take an antisite about half its width from the rest of the defect, were left out. Each relaxed hop was traced from end to end, in steps that move no atom by more than about 1 Å, so a short one may have no points but its ends and its top. No frequencies were calculated. Each energy is a single point on 27 k-points, with a search for lower electronic states, extrapolated from a smearing of 0.15 eV. There the program solves a few k-points and interpolates to the rest, and the search's trials take a coarser mesh. The other methods are such single points on r²SCAN's deciding structures, on 27 k-points, scaled to their own volume of CuAl2: PBEsol (360 eV, lengths × 1.0011) and RPBE (360 eV, lengths × 1.0199). Lengths, charges and moments are r²SCAN's. A route is a chain of hops that carries Ag on without end, at least partly along the named direction, and its migration barrier is its highest point over that defect's lowest form. A guest and its vacancy or extra atom travel together, within about half the cell's width, so routes on which they part are left out. Of the host's atoms only Al was sent from site to site, so forms and routes with antisites weren't sought, though any that turned up count. They could raise or lower the barrier. Each migration barrier counts from the lowest state in its own cell, so where the boundary binds the mover it can have a higher one than the crystal and still carry more.", "known_errors": "In random cases without a gap, a second search, twice as hard and on another potential, changed the easiest direction's value by 0.03 eV on average (2% of the mean value), and by over 0.1 eV in 4 of 32, and the other direction's by 0.02 eV on average (1% of the mean value), and by over 0.1 eV in 3 of 32. In tests, mostly of metals' grain boundaries, a new search in a cell of about twice the area changed the easiest direction's value by 0.15 eV on average (8% of the mean value), and by over 0.1 eV in 7 of 12, and the other direction's by 0.13 eV on average (6% of the mean value), and by over 0.1 eV in 3 of 11. One ordered boundary or interface at 0 K isn't a real one, which is more disordered and has many routes. ", "lab_check": "Too few measurements could be compared to pass or fail our migration barriers in conducting compounds. The mean error of r²SCAN was 1.56 eV for 3 loosely measured activation energies of guests in films of TiN (205% of their size, with all of ours too high). Such measurements disagree widely, and a film may have open gaps between its grains.", "clean_boundary": {"method": "r²SCAN", "crystal": "θ phase", "disorientation_deg": 68.16, "energy_J_m2": 0.283, "excess_volume_A": -0.0, "work_of_separation_J_m2": 2.2, "roomiest_hole_radius_A": 2.11, "roomiest_hole_radius_in_the_bulk_A": 1.85, "repeat_in_coincidence_cells": 1, "found_by": "A search of 873 trials on interatomic potentials, ranked by the learned PET-MAD, varied the grains' slide, the boundary's number of atoms and its repeat, at the crystal's composition. r²SCAN relaxed the lowest candidates, and this is the lowest of those that ended soundly, or the simplest that ties with it."}, "doubts": ["At the boundary a lone Al vacancy's lowest form has antisites in r²SCAN. Those weren't sought systematically beside the guest, so the pair may be only metastable, and its values don't compare with that vacancy's."], "in_the_perfect_crystal": [{"defect": "Ag in place of Al, with one Al vacancy", "searched": {"PET-MAD": {"starts": 122, "forms": 24, "paths": 81}, "r²SCAN": {"forms": 5, "paths": 6, "further_tops_looked_at": 2}}, "forms": [{"form": "A", "Ag": {"neighbours_A": {"Cu": [2.76, 2.76, 2.76, 2.76], "Al": [2.91, 2.91, 2.92, 2.92, 3.04, 3.04, 3.07, 3.07]}, "next_atom_beyond_those_A": 3.62, "Voronoi_volume_A3": 19.2, "from_the_nearest_Al_site_A": 0.48, "Bader_charge_e": -0.27}, "emptiest_Al_site_before_it_was_emptied": {"neighbours_A": {"Cu": [2.56, 2.56, 2.56, 2.56], "Al": [2.7, 2.85, 2.85, 3.07, 3.07, 3.07, 3.07, 3.19, 3.19, 3.19, 3.19]}, "next_atom_beyond_those_A": 4.24, "Voronoi_volume_A3": 15.6}, "nearest_atom_to_that_site_now_A": 2.22, "Ag_to_that_A": 2.22, "over_the_lowest_form_eV": {"r²SCAN": 0.0}}, {"form": "B", "Ag": {"neighbours_A": {"Cu": [2.62, 2.62, 2.69, 2.7], "Al": [2.71, 2.91, 2.92, 2.92, 3.16, 3.17, 3.2, 3.2, 3.22, 3.23]}, "next_atom_beyond_those_A": 4.14, "Voronoi_volume_A3": 17.5, "from_the_nearest_Al_site_A": 0.17, "Bader_charge_e": -0.47}, "emptiest_Al_site_before_it_was_emptied": {"neighbours_A": {"Cu": [2.56, 2.56, 2.56, 2.56], "Al": [2.7, 2.85, 2.85, 3.07, 3.07, 3.07, 3.07, 3.19, 3.19, 3.19, 3.19]}, "next_atom_beyond_those_A": 4.24, "Voronoi_volume_A3": 15.6}, "nearest_atom_to_that_site_now_A": 2.61, "Ag_to_that_A": 2.71, "over_the_lowest_form_eV": {"r²SCAN": 0.19}}, {"form": "C", "Ag": {"neighbours_A": {"Al": [2.67, 2.89, 2.89, 2.99, 3.0, 3.0, 3.0, 3.12, 3.13, 3.34, 3.34], "Cu": [2.67, 2.67, 2.68, 2.68]}, "next_atom_beyond_those_A": 4.1, "Voronoi_volume_A3": 16.1, "from_the_nearest_Al_site_A": 0.18, "Bader_charge_e": -0.61}, "emptiest_Al_site_before_it_was_emptied": {"neighbours_A": {"Cu": [2.56, 2.56, 2.56, 2.56], "Al": [2.7, 2.85, 2.85, 3.07, 3.07, 3.07, 3.07, 3.19, 3.19, 3.19, 3.19]}, "next_atom_beyond_those_A": 4.24, "Voronoi_volume_A3": 15.6}, "nearest_atom_to_that_site_now_A": 2.59, "Ag_to_that_A": 5.42, "over_the_lowest_form_eV": {"r²SCAN": 0.27}}, {"form": "D", "Ag": {"neighbours_A": {"Cu": [2.66, 2.66, 2.67, 2.67], "Al": [2.66, 2.91, 2.92, 3.01, 3.01, 3.02, 3.02, 3.15, 3.15, 3.25, 3.26]}, "next_atom_beyond_those_A": 4.14, "Voronoi_volume_A3": 16.1, "from_the_nearest_Al_site_A": 0.09, "Bader_charge_e": -0.58}, "emptiest_Al_site_before_it_was_emptied": {"neighbours_A": {"Cu": [2.56, 2.56, 2.56, 2.56], "Al": [2.7, 2.85, 2.85, 3.07, 3.07, 3.07, 3.07, 3.19, 3.19, 3.19, 3.19]}, "next_atom_beyond_those_A": 4.24, "Voronoi_volume_A3": 15.6}, "nearest_atom_to_that_site_now_A": 2.59, "Ag_to_that_A": 4.79, "over_the_lowest_form_eV": {"r²SCAN": 0.28}}], "main_hops": [{"hop": 1, "between_forms": ["B", "B"], "atoms_that_move_A": [["Ag", 2.58]], "Ag_at_the_top": {"neighbours_A": {"Cu": [2.46, 2.47], "Al": [2.76, 2.76, 2.77, 2.77]}, "next_atom_beyond_those_A": 3.23, "Voronoi_volume_A3": 19.6, "Bader_charge_e": -0.42}, "top_over_its_two_ends_eV": {"r²SCAN": [0.42, 0.42]}, "top_over_the_lowest_form_eV": {"r²SCAN": 0.61}}, {"hop": 2, "between_forms": ["B", "D"], "atoms_that_move_A": [["Al", 2.64]], "Al_at_the_top": {"neighbours_A": {"Cu": [2.33, 2.33]}, "next_atom_beyond_those_A": 2.76, "Voronoi_volume_A3": 19.1, "Bader_charge_e": 1.22}, "top_over_its_two_ends_eV": {"r²SCAN": [0.58, 0.48]}, "top_over_the_lowest_form_eV": {"r²SCAN": 0.76}}, {"hop": 3, "between_forms": ["C", "D"], "atoms_that_move_A": [["Al", 2.62]], "Al_at_the_top": {"neighbours_A": {"Al": [2.8, 2.8, 2.81, 2.81, 2.94, 2.95], "Cu": [3.19, 3.19, 3.19, 3.19, 3.21, 3.21, 3.21, 3.22]}, "next_atom_beyond_those_A": 3.7, "Voronoi_volume_A3": 19.9, "Bader_charge_e": 0.46}, "top_over_its_two_ends_eV": {"r²SCAN": [0.53, 0.51]}, "top_over_the_lowest_form_eV": {"r²SCAN": 0.79}}, {"hop": 4, "between_forms": ["C", "one that isn't listed"], "atoms_that_move_A": [["Al", 2.62]], "Al_at_the_top": {"neighbours_A": {"Cu": [2.33, 2.33]}, "next_atom_beyond_those_A": 2.78, "Voronoi_volume_A3": 19.1, "Bader_charge_e": 1.24}, "top_over_the_lowest_form_eV": {"r²SCAN": 0.8}}], "lowest_route_in_any_direction": {"hops_in_a_repeat": 10, "repeat_A": 4.87, "highest_hop": 4, "migration_barrier_eV": {"r²SCAN": 0.8, "PBEsol": 0.69, "RPBE": 0.77}}}], "at_the_boundary": [{"defect": "Ag in place of Al, with one Al vacancy", "searched": {"PET-MAD": {"starts": 700, "forms": 290, "paths": 501}, "r²SCAN": {"forms": 15, "paths": 11, "further_tops_looked_at": 6}}, "forms": [{"form": "A", "Ag": {"height_A": 0.63, "neighbours_A": {"Al": [2.59, 2.74, 2.75, 2.78, 3.05, 3.28], "Cu": [2.71, 2.76, 2.83, 2.91, 2.91, 2.91, 3.01]}, "next_atom_beyond_those_A": 3.7, "Voronoi_volume_A3": 16.9, "from_the_nearest_Al_site_A": 0.65}, "emptiest_Al_site_before_it_was_emptied": {"height_A": 1.32, "neighbours_A": {"Cu": [2.46, 2.49, 2.55, 2.56], "Al": [2.63, 2.86, 2.87, 3.06, 3.06, 3.07, 3.09]}, "next_atom_beyond_those_A": 3.13, "Voronoi_volume_A3": 15.5}, "nearest_atom_to_that_site_now_A": 2.33, "Ag_to_that_A": 2.49, "over_the_lowest_form_eV": {"r²SCAN": 0.0}}, {"form": "B", "Ag": {"height_A": 0.72, "neighbours_A": {"Al": [2.6, 2.67, 2.78, 2.81, 2.99, 3.11], "Cu": [2.67, 2.7, 2.86, 2.87, 2.91, 2.95, 3.01]}, "next_atom_beyond_those_A": 3.59, "Voronoi_volume_A3": 16.1, "from_the_nearest_Al_site_A": 0.55, "Bader_charge_e": -0.69}, "emptiest_Al_site_before_it_was_emptied": {"height_A": 0.72, "neighbours_A": {"Cu": [2.45, 2.52, 2.67, 2.71], "Al": [2.63, 2.74, 2.75, 2.83, 3.05, 3.06, 3.08, 3.2, 3.22]}, "next_atom_beyond_those_A": 3.81, "Voronoi_volume_A3": 15.4}, "nearest_atom_to_that_site_now_A": 2.26, "Ag_to_that_A": 2.91, "over_the_lowest_form_eV": {"r²SCAN": 0.08}}, {"form": "C", "Ag": {"height_A": 1.26, "neighbours_A": {"Cu": [2.67, 2.72, 2.74], "Al": [2.67, 2.82, 2.84, 2.91, 2.96, 2.98, 3.02, 3.03, 3.21]}, "next_atom_beyond_those_A": 3.39, "Voronoi_volume_A3": 17.0, "from_the_nearest_Al_site_A": 0.14, "Bader_charge_e": -0.72}, "emptiest_Al_site_before_it_was_emptied": {"height_A": 1.49, "neighbours_A": {"Cu": [2.57, 2.61, 2.64, 2.71], "Al": [2.64, 2.74, 2.86, 2.93, 2.98, 2.99, 3.0, 3.11, 3.2, 3.2]}, "next_atom_beyond_those_A": 3.93, "Voronoi_volume_A3": 15.4}, "nearest_atom_to_that_site_now_A": 2.39, "Ag_to_that_A": 4.79, "over_the_lowest_form_eV": {"r²SCAN": 0.24}}, {"form": "D", "Ag": {"height_A": 0.77, "neighbours_A": {"Al": [2.6, 2.63, 2.66, 2.79, 2.91, 3.0, 3.19, 3.22], "Cu": [2.61, 2.69, 2.83, 2.84]}, "next_atom_beyond_those_A": 3.9, "Voronoi_volume_A3": 16.3, "from_the_nearest_Al_site_A": 0.22, "Bader_charge_e": -1.16}, "emptiest_Al_site_before_it_was_emptied": {"height_A": 1.02, "neighbours_A": {"Cu": [2.46, 2.5, 2.55, 3.09], "Al": [2.7, 2.75, 2.9, 2.91, 2.98]}, "next_atom_beyond_those_A": 3.12, "Voronoi_volume_A3": 16.0}, "nearest_atom_to_that_site_now_A": 2.32, "Ag_to_that_A": 3.03, "over_the_lowest_form_eV": {"r²SCAN": 0.24}}, {"form": "E", "Ag": {"height_A": 1.28, "neighbours_A": {"Al": [2.66, 2.78, 2.84, 2.86, 2.87, 2.89, 3.02, 3.24], "Cu": [2.66, 2.73, 2.74]}, "next_atom_beyond_those_A": 3.34, "Voronoi_volume_A3": 17.4, "from_the_nearest_Al_site_A": 0.07}, "emptiest_Al_site_before_it_was_emptied": {"height_A": 1.32, "neighbours_A": {"Cu": [2.46, 2.49, 2.55, 2.56], "Al": [2.63, 2.86, 2.87, 3.06, 3.06, 3.07, 3.09]}, "next_atom_beyond_those_A": 3.13, "Voronoi_volume_A3": 15.5}, "nearest_atom_to_that_site_now_A": 2.28, "Ag_to_that_A": 2.99, "over_the_lowest_form_eV": {"r²SCAN": 0.26}}, {"form": "F", "Ag": {"height_A": 0.92, "neighbours_A": {"Cu": [2.62, 2.62, 2.68, 3.07], "Al": [2.62, 2.72, 2.75, 2.84, 3.16, 3.18, 3.26]}, "next_atom_beyond_those_A": 3.31, "Voronoi_volume_A3": 17.2, "from_the_nearest_Al_site_A": 0.21, "Bader_charge_e": -0.69}, "emptiest_Al_site_before_it_was_emptied": {"height_A": 0.72, "neighbours_A": {"Cu": [2.45, 2.52, 2.67, 2.71], "Al": [2.63, 2.74, 2.75, 2.83, 3.05, 3.06, 3.08, 3.2, 3.22]}, "next_atom_beyond_those_A": 3.81, "Voronoi_volume_A3": 15.4}, "nearest_atom_to_that_site_now_A": 2.26, "Ag_to_that_A": 3.06, "over_the_lowest_form_eV": {"r²SCAN": 0.34}}], "main_hops": [{"hop": 1, "between_forms": ["D", "F"], "atoms_that_move_A": [["Ag", 2.87]], "Ag_at_the_top": {"height_A": 0.88, "neighbours_A": {"Al": [2.48, 2.57, 2.61, 2.73, 2.76], "Cu": [2.92, 3.02]}, "next_atom_beyond_those_A": 3.24, "Voronoi_volume_A3": 19.4}, "top_over_its_two_ends_eV": {"r²SCAN": [0.59, 0.49]}, "top_over_the_lowest_form_eV": {"r²SCAN": 0.83}}, {"hop": 2, "between_forms": ["one that isn't listed", "D"], "atoms_that_move_A": [["Al", 2.4]], "Al_at_the_top": {"height_A": 0.15, "neighbours_A": {"Cu": [2.37], "Ag": [2.5], "Al": [2.6, 2.81, 2.93]}, "next_atom_beyond_those_A": 3.17, "Voronoi_volume_A3": 19.5, "Bader_charge_e": 0.81}, "top_over_the_lowest_form_eV": {"r²SCAN": 0.85}}, {"hop": 3, "between_forms": ["C", "E"], "atoms_that_move_A": [["Al", 2.83]], "Al_at_the_top": {"height_A": 1.56, "neighbours_A": {"Cu": [2.36, 2.41], "Al": [2.64, 2.65, 2.7]}, "next_atom_beyond_those_A": 3.08, "Voronoi_volume_A3": 18.2, "Bader_charge_e": 0.64}, "top_over_its_two_ends_eV": {"r²SCAN": [0.62, 0.6]}, "top_over_the_lowest_form_eV": {"r²SCAN": 0.86}}, {"hop": 4, "between_forms": ["one that isn't listed", "one that isn't listed"], "atoms_that_move_A": [["Al", 2.35]], "Al_at_the_top": {"height_A": 0.13, "neighbours_A": {"Cu": [2.42], "Al": [2.59, 2.64, 2.9, 2.95, 3.12], "Ag": [2.88]}, "next_atom_beyond_those_A": 3.17, "Voronoi_volume_A3": 19.1}, "top_over_the_lowest_form_eV": {"r²SCAN": 0.86}}], "lowest_route_along_[01-1]": {"hops_in_a_repeat": 12, "repeat_A": {"[01-1]": 0.84, "normal to [01-1]": 4.8}, "highest_hop": 4, "migration_barrier_eV": {"r²SCAN": 0.86, "PBEsol": 0.76, "RPBE": 0.76}}, "lowest_route_along_the_normal_to_[01-1]": {"hops_in_a_repeat": 12, "repeat_A": {"[01-1]": 0.84, "normal to [01-1]": 4.8}, "highest_hop": 4, "migration_barrier_eV": {"r²SCAN": 0.86, "PBEsol": 0.76, "RPBE": 0.76}}}], "result": {"in the perfect crystal": {"migration_barrier_eV": {"r²SCAN": 0.8, "PBEsol": 0.69, "RPBE": 0.77}}, "along [01-1]": {"migration_barrier_eV": {"r²SCAN": 0.86, "PBEsol": 0.76, "RPBE": 0.76}}, "along the normal to [01-1]": {"migration_barrier_eV": {"r²SCAN": 0.86, "PBEsol": 0.76, "RPBE": 0.76}}, "segregation_energy_eV_negative_if_bound": {"r²SCAN": -0.71, "PBEsol": -0.73, "RPBE": -0.63}, "easiest_top_over_the_lowest_state_in_the_perfect_crystal_eV": {"r²SCAN": 0.15, "PBEsol": 0.04, "RPBE": 0.13}, "easiest_direction_less_the_perfect_crystal_eV": {"r²SCAN": 0.07, "PBEsol": 0.07, "RPBE": -0.01}, "agreement": "In r²SCAN and PBEsol the migration barrier is higher along the boundary. In RPBE the difference is within 0.05 eV of zero. They span 0.08 eV, or 114% of the largest.", "with_the_segregation_energy_counted": {"about": "That difference plus the segregation energy is the change in the activation energy of the flux that this defect carries, while it's dilute and in equilibrium with the perfect crystal. A strongly bound one soon fills its sites, and then gains less. Another defect may carry more.", "easiest_direction_less_the_perfect_crystal_eV": {"r²SCAN": -0.65, "PBEsol": -0.66, "RPBE": -0.64}, "agreement": "The methods agree on the sign. In r²SCAN, PBEsol and RPBE that flux has a lower activation energy along the boundary. They span 0.02 eV, or 3% of the largest."}, "log10_rates": {"about": "The common logarithm of (kT/h) exp(−E/kT), per second, with that migration barrier as E. The prefactor is assumed, and entropies and correlation are left out, so it may be off by a few powers of ten. It's for a defect that is already there.", "at_100_C": {"easiest direction": {"r²SCAN": 1.3, "PBEsol": 2.6, "RPBE": 2.6, "spread": 1.3}, "perfect crystal": {"r²SCAN": 2.1, "PBEsol": 3.6, "RPBE": 2.5, "spread": 1.5}}, "at_400_C": {"easiest direction": {"r²SCAN": 6.7, "PBEsol": 7.5, "RPBE": 7.5, "spread": 0.8}, "perfect crystal": {"r²SCAN": 7.2, "PBEsol": 8.0, "RPBE": 7.4, "spread": 0.8}}}}, "structures": {"of": "Ag in place of Al, with one Al vacancy, at the boundary, relaxed in r²SCAN", "cell_A": [[6.8402, -4.8015, 0.0], [1.689, 9.603, 0.0], [0.0, 0.0, 28.1067]], "boundary_at_z_A": 14.05, "symbols": "Cu Cu Cu Cu Cu Cu Cu Cu Al Al Al Al Al Al Al Al Al Al Al Al Al Al Al Al Cu Cu Cu Cu Cu Cu Cu Cu Cu Cu Cu Cu Cu Cu Cu Cu Cu Cu Cu Cu Cu Cu Cu Cu Cu Cu Cu Cu Cu Cu Cu Cu Cu Cu Cu Cu Cu Cu Cu Cu Al Al Al Al Al Al Al Al Al Al Al Al Al Al Al Al Al Al Al Al Al Al Al Al Al Al Al Al Al Al Al Al Al Al Al Al Al Al Al Al Al Al Al Al Al Al Al Al Al Al Al Al Al Al Al Al Al Al Al Al Al Al Al Al Al Al Al Al Al Al Al Al Al Al Al Al Al Al Ag", "lowest_form_A": [[1.46, 2.08, 0.71], [7.63, 3.55, 1.82], [1.59, 2.34, 26.37], [3.09, 0.71, 27.65], [2.31, 6.88, 0.71], [8.48, 8.35, 1.82], [2.43, 7.14, 26.37], [3.93, 5.51, 27.65], [5.3, 4.05, 1.02], [6.82, 1.18, 1.32], [2.38, 4.43, 1.5], [3.8, 1.88, 1.7], [5.43, 0.67, 26.75], [0.71, 0.08, 27.03], [3.82, 3.08, 27.09], [7.02, 2.82, 27.39], [6.14, 8.85, 1.02], [7.67, 5.98, 1.32], [3.22, 9.23, 1.5], [4.64, 6.68, 1.7], [6.27, 5.47, 26.75], [1.55, 4.88, 27.03], [4.67, 7.88, 27.09], [7.87, 7.62, 27.39], [5.32, 0.3, 3.06], [3.81, 1.77, 4.25], [2.3, 3.24, 5.42], [8.49, 4.72, 6.57], [6.16, 1.4, 7.75], [4.64, 2.88, 8.91], [3.16, 4.33, 10.12], [0.82, 1.02, 11.19], [6.96, 2.54, 12.35], [5.45, 4.1, 13.62], [6.98, 2.6, 14.78], [0.86, 1.1, 15.84], [3.16, 4.44, 17.12], [4.69, 3.0, 18.32], [6.23, 1.54, 19.45], [0.03, 0.06, 20.61], [2.38, 3.41, 21.79], [3.9, 1.96, 22.96], [5.39, 0.52, 24.17], [7.74, 3.88, 25.31], [6.17, 5.1, 3.06], [4.65, 6.57, 4.24], [3.14, 8.03, 5.41], [9.34, 9.53, 6.57], [7.0, 6.2, 7.73], [5.5, 7.67, 8.89], [4.02, 9.12, 10.09], [1.68, 5.81, 11.32], [7.83, 7.34, 12.29], [6.33, 8.9, 13.6], [7.86, 7.37, 14.74], [1.67, 5.92, 15.83], [4.03, 9.25, 17.12], [5.54, 7.8, 18.31], [7.07, 6.34, 19.45], [0.88, 4.87, 20.62], [3.23, 8.21, 21.78], [4.74, 6.75, 22.96], [6.24, 5.32, 24.16], [8.59, 8.68, 25.31], [1.46, 2.06, 3.27], [3.85, 4.24, 3.68], [6.16, 2.62, 3.71], [8.48, 4.72, 4.01], [5.31, 0.25, 5.63], [7.64, 2.4, 5.94], [2.32, 0.77, 6.07], [4.65, 2.93, 6.36], [2.31, 3.2, 7.98], [3.81, 0.55, 8.3], [6.99, 3.73, 8.39], [0.83, 1.05, 8.68], [6.16, 1.38, 10.3], [0.83, 3.5, 10.57], [3.2, 1.85, 10.77], [5.48, 4.05, 11.05], [3.13, 4.22, 12.71], [4.72, 1.74, 13.08], [1.56, 2.02, 13.3], [3.21, 0.7, 15.09], [1.64, 3.49, 15.44], [6.08, 0.25, 15.58], [4.69, 2.9, 15.78], [7.04, 2.64, 17.3], [4.64, 0.53, 17.76], [2.34, 2.1, 17.76], [0.03, -0.01, 18.03], [3.21, 4.55, 19.66], [0.87, 2.39, 19.99], [6.22, 4.0, 20.11], [3.87, 1.86, 20.42], [6.23, 1.64, 22.01], [4.73, 4.28, 22.35], [1.55, 1.08, 22.4], [7.72, 3.77, 22.76], [2.4, 3.49, 24.32], [7.73, 1.4, 24.61], [5.36, 2.99, 24.81], [3.06, 0.79, 25.09], [2.31, 6.86, 3.27], [4.69, 9.04, 3.68], [7.0, 7.42, 3.71], [9.32, 9.52, 4.01], [6.15, 5.04, 5.62], [8.49, 7.2, 5.93], [3.17, 5.57, 6.08], [5.5, 7.73, 6.35], [3.15, 7.97, 7.97], [4.66, 5.34, 8.32], [7.84, 8.52, 8.36], [1.66, 5.86, 8.73], [7.0, 6.14, 10.27], [1.67, 8.3, 10.63], [4.04, 6.65, 10.76], [6.35, 8.85, 11.02], [4.02, 8.96, 12.62], [8.77, 9.6, 13.09], [5.6, 6.54, 13.06], [2.37, 6.92, 13.51], [4.06, 5.53, 15.1], [6.92, 5.06, 15.59], [5.53, 7.7, 15.76], [7.88, 7.43, 17.29], [5.47, 5.33, 17.78], [3.15, 6.97, 17.64], [0.85, 4.79, 18.06], [4.07, 9.35, 19.66], [1.74, 7.19, 19.95], [7.05, 8.8, 20.12], [4.71, 6.66, 20.41], [7.08, 6.43, 22.0], [5.57, 9.09, 22.36], [2.4, 5.89, 22.4], [8.56, 8.57, 22.76], [3.25, 8.29, 24.31], [8.58, 6.2, 24.6], [6.2, 7.8, 24.81], [3.91, 5.6, 25.09], [8.29, 4.71, 13.42]], "top_of_the_easiest_route_A": [[1.46, 2.08, 0.71], [7.63, 3.55, 1.82], [1.59, 2.34, 26.37], [3.09, 0.71, 27.65], [2.31, 6.88, 0.71], [8.48, 8.35, 1.82], [2.43, 7.14, 26.37], [3.93, 5.51, 27.65], [5.3, 4.05, 1.02], [6.82, 1.18, 1.32], [2.38, 4.43, 1.5], [3.8, 1.88, 1.7], [5.43, 0.67, 26.75], [0.71, 0.08, 27.03], [3.82, 3.08, 27.09], [7.02, 2.82, 27.39], [6.14, 8.85, 1.02], [7.67, 5.98, 1.32], [3.22, 9.23, 1.5], [4.64, 6.68, 1.7], [6.27, 5.47, 26.75], [1.55, 4.88, 27.03], [4.67, 7.88, 27.09], [7.87, 7.62, 27.39], [5.31, 0.28, 3.06], [3.78, 1.72, 4.24], [2.26, 3.16, 5.4], [8.44, 4.62, 6.56], [6.09, 1.28, 7.72], [4.59, 2.74, 8.9], [3.07, 4.18, 10.05], [0.71, 0.79, 11.23], [6.82, 2.26, 12.44], [5.44, 4.02, 13.68], [7.25, 2.89, 14.81], [1.04, 1.35, 15.9], [3.27, 4.6, 17.16], [4.81, 3.13, 18.34], [6.32, 1.66, 19.48], [0.11, 0.18, 20.62], [2.44, 3.5, 21.8], [3.94, 2.01, 22.96], [5.42, 0.56, 24.17], [7.76, 3.91, 25.31], [6.16, 5.08, 3.06], [4.63, 6.52, 4.24], [3.1, 7.96, 5.4], [9.28, 9.42, 6.56], [6.93, 6.07, 7.74], [5.41, 7.53, 8.9], [3.94, 8.99, 10.1], [1.57, 5.65, 11.22], [7.71, 7.15, 12.31], [6.35, 8.9, 13.5], [7.98, 7.65, 14.8], [1.85, 6.12, 15.89], [4.16, 9.41, 17.09], [5.65, 7.94, 18.29], [7.16, 6.47, 19.46], [0.95, 4.97, 20.64], [3.29, 8.3, 21.79], [4.78, 6.82, 22.96], [6.27, 5.37, 24.17], [8.61, 8.71, 25.31], [1.44, 2.03, 3.26], [3.83, 4.19, 3.68], [6.14, 2.59, 3.7], [8.46, 4.69, 4.01], [5.26, 0.16, 5.61], [7.6, 2.3, 5.93], [2.27, 0.69, 6.06], [4.62, 2.84, 6.35], [2.24, 3.05, 7.95], [3.74, 0.41, 8.29], [6.92, 3.6, 8.36], [0.74, 0.92, 8.7], [6.1, 1.22, 10.26], [0.76, 3.27, 10.51], [3.15, 1.69, 10.77], [5.34, 3.83, 11.13], [7.7, 4.58, 12.89], [1.26, 1.78, 13.42], [3.71, 1.41, 14.18], [1.87, 3.66, 15.32], [6.2, 0.56, 15.38], [4.89, 3.04, 15.89], [7.22, 2.84, 17.37], [4.81, 0.65, 17.68], [2.49, 2.25, 17.75], [0.17, 0.19, 18.05], [3.29, 4.66, 19.69], [0.97, 2.51, 19.98], [6.3, 4.14, 20.13], [3.95, 1.96, 20.41], [6.29, 1.71, 22.03], [4.79, 4.35, 22.35], [1.6, 1.18, 22.41], [7.78, 3.85, 22.75], [2.43, 3.52, 24.34], [7.75, 1.43, 24.6], [5.38, 3.04, 24.82], [3.09, 0.83, 25.08], [2.28, 6.83, 3.26], [4.67, 8.99, 3.68], [6.98, 7.39, 3.7], [9.31, 9.48, 4.01], [6.11, 4.97, 5.6], [8.44, 7.1, 5.94], [3.11, 5.5, 6.06], [5.46, 7.64, 6.36], [3.08, 7.86, 7.95], [4.58, 5.2, 8.3], [7.74, 8.42, 8.35], [1.6, 5.73, 8.68], [6.86, 5.94, 10.28], [1.57, 8.07, 10.56], [3.94, 6.5, 10.75], [6.3, 8.68, 10.96], [3.99, 8.9, 12.67], [8.8, 9.32, 12.96], [5.48, 6.48, 13.01], [2.37, 6.66, 13.32], [4.18, 5.61, 15.14], [2.76, 8.52, 15.26], [7.13, 5.29, 15.54], [5.64, 7.88, 15.72], [8.0, 7.63, 17.32], [5.61, 5.47, 17.73], [3.3, 7.1, 17.76], [0.95, 4.96, 18.07], [4.14, 9.45, 19.66], [1.81, 7.3, 19.99], [7.14, 8.93, 20.1], [4.79, 6.78, 20.4], [7.13, 6.52, 22.02], [5.63, 9.15, 22.35], [2.45, 5.97, 22.42], [8.62, 8.64, 22.76], [3.27, 8.32, 24.33], [8.6, 6.23, 24.6], [6.23, 7.84, 24.82], [3.93, 5.63, 25.08], [2.98, 3.79, 12.73]]}, "run_times": ["search for forms and paths on the learned potential PET-MAD (143 atoms): 2,397 s on 16 vCPUs (AMD EPYC).", "r²SCAN relaxations of forms, paths and saddles in the DFT code, 12 runs (143 atoms): 10 to 73 s each on one H100.", "force constants on the learned potential PET-MAD, from which DFT's optimiser starts, 10 runs (143 atoms): 34 to 235 s each on 8 vCPUs (AMD EPYC, Intel Xeon).", "search for forms and paths on the learned potential PET-MAD, 11 runs (95 to 143 atoms): 2 to 890 s each on 8 vCPUs (AMD EPYC, Intel Xeon).", "r²SCAN single point, with a search for lower electronic states, in the DFT code, 10 runs (143 atoms): 33 to 47 s each on one H100.", "PBEsol stresses of the perfect crystal, for its lattice, in the DFT code (6 atoms): 51 s on 16 vCPUs (AMD EPYC).", "PBEsol single point, with a search for lower electronic states, in the DFT code, 3 runs (143 atoms): 24 s each on one H100.", "RPBE stresses of the perfect crystal, for its lattice, in the DFT code (6 atoms): 49 s on 16 vCPUs (AMD EPYC).", "RPBE single point, with a search for lower electronic states, in the DFT code, 3 runs (143 atoms): 19 to 20 s each on one H100.", "r²SCAN single point, with a search for lower electronic states, in the DFT code (144 atoms): 30 s on one H200.", "PBEsol single point, with a search for lower electronic states, in the DFT code (144 atoms): 15 s on one H200.", "RPBE single point, with a search for lower electronic states, in the DFT code (144 atoms): 20 s on one H200.", "r²SCAN relaxations of forms, paths and saddles in the DFT code, 11 runs (95 atoms): 98 to 429 s each on 8 vCPUs (AMD EPYC 9755).", "r²SCAN single point, with a search for lower electronic states, in the DFT code, 9 runs (95 to 96 atoms): 247 to 496 s each on 8 vCPUs (AMD EPYC, AMD EPYC 9755).", "PBEsol single point, with a search for lower electronic states, in the DFT code, 4 runs (95 to 96 atoms): 120 to 223 s each on 8 vCPUs (AMD EPYC, AMD EPYC 9755).", "RPBE single point, with a search for lower electronic states, in the DFT code, 4 runs (95 to 96 atoms): 129 to 212 s each on 8 vCPUs (AMD EPYC, AMD EPYC 9755)."]}